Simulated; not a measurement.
{"formula": "AgAlTe2", "space_group": "I-42d", "property": "point defect", "of": {"defect": "Ag vacancy"}, "method": {"name": "HSE06 supercell at one k-point, with the atoms held where r²SCAN+rVV10 left them after a search in PBEsol, and corrected for its size", "program": "VASP 6.6.1, with our DFT code for the band gap and the permittivities, and pydefect 0.10.1 for the correction", "known_error": "This sort of defect wasn't checked systematically, but donors' levels deeper than 0.1 eV were 0.3 eV from measured ones on average, and anion vacancies' 0.5 eV."}, "notes": ["Charges from +1 to −1 were calculated, in a supercell of 48 atoms whose images lie 11.7 Å apart. There, at one mean-value k-point, away from Γ, VASP relaxed six defect structures with PBEsol, and then, with r²SCAN+rVV10, the best at each charge that the defect held. A relaxation stops, often at its first step in the second functional, once it is predicted to gain under 4 meV more in the first or 8 meV in the second, and that gain is counted. One that runs out of steps may have up to 50 meV left. The size correction (after Kumagai and Oba) uses a static permittivity of 9.3 to 9.4 by axis.", "A shallow level's depth isn't the hybrid's own, since the model takes its mass and permittivity from the study in r²SCAN.", "The remaining notes are on the crystal's structure and ground state.", "r²SCAN+rVV10 puts Cu's and Ag's filled d levels too high, so such a compound's gap is typically 0.6 to 1.1 eV too narrow, and can close.", "With spin–orbit coupling a gap in r²SCAN+rVV10 is usually too narrow, so it needn't be nearer the real one than the gap without."], "caution": "Some of these results are doubtful; see the notes after them.", "values": {"host_band_gap_eV": 2.12, "stable_charges": [0, -1], "transition_levels": [{"charges": "0/-1", "above_valence_band_eV": 0.07, "below_conduction_band_eV": 2.05, "kind": "shallow acceptor"}]}, "structure": {"cell": {"a": 6.344, "c": 12.019}, "sites": [["Ag", "4a", 0, 0, 0], ["Al", "4b", 0, 0, 0.5], ["Te", "8d", 0.2706, 0.25, 0.125]], "relaxed_in": "r²SCAN+rVV10", "starting_structure": "a measured one from the Crystallography Open Database"}, "ground_state": {"method": "r²SCAN+rVV10", "program": "our DFT code", "energy_above_hull_meV_per_atom": 0, "magnetic_order": "none"}, "notes_on_the_results": {"notes": ["VASP then ran HSE06 on two of the defect's structures and on the perfect cell, with the atoms held. Those are the states that were stable in r²SCAN or might become so, and the hybrid hasn't tested any other charge. The valence-band top is the perfect cell's highest level, moved by r²SCAN's step from its k-point to the true top, and the gap of 2.1 eV is HSE06's by our DFT code. These values leave out spin–orbit coupling, which narrows the ground state's gap by 0.16 eV.", "As the Fermi level rises through the gap, the defect's charge goes from 0 to −1. (0/−1) is shallow: no deeper state of its hole was found, and a hydrogen-like model with a calculated band mass of 0.44 free-electron masses binds it by roughly 0.068 eV. No positive state was found to be stable in the gap.", "Counting from the valence-band top, the study from r²SCAN+rVV10's energies, in the same gap, has (0/−1) shallow, about 0.068 eV from the valence-band top by a hydrogen-like model.", "At a charge of −1, its 4 nearest Te (at first 2.78 Å away) move about 0.2 Å inwards.", "In HSE06 some of the charge is in a band at a charge of 0, so that state is left out.", "These further numbers aren't settled. A state at a charge of 0 isn't counted, since some of the charge is in a band. If it is counted, then by HSE06's own states, at 0 and −1, (0/−1) lies 0.03 eV inside the valence band. The energy of so spread a hole depends on the cell. At its one k-point, the perfect crystal's highest filled level lies 0.28 eV below the valence-band top, and the hole gains up to 0.09 eV by exchange with itself."]}, "run_times": {"this_property": ["Our DFT code, r²SCAN single point, 2 runs (8 atoms): 4 s (36 k-points) and 7 s (147 k-points) on 4 vCPUs (AMD EPYC).", "Our DFT code, r²SCAN single point with band energies, 3 runs (8 atoms): from 6 s (36 k-points, bands at 3 k-points) to 15 s (36 k-points, bands at 49 k-points) on 4 vCPUs (AMD EPYC), summing to 27 s.", "Our DFT code, HSE06 single point with band energies (8 atoms, 75 k-points, bands at 4 k-points): 1.8 min on 16 vCPUs (AMD EPYC).", "Our DFT code, r²SCAN DFPT Γ-point phonons, permittivity and Born charges with their ground state (8 atoms, 75 k-points, 6×6×6 k-mesh for the density and further k-points of its own for the field's response): 60 s on 16 vCPUs (AMD EPYC).", "pydefect, finite-size charge corrections, 6 runs: 2 s each on 4 vCPUs (Intel Xeon), summing to 12 s.", "Its runs, timed or not, include those on the perfect crystal, and the semilocal search for the defect's structures."]}}